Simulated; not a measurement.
{"material": "amorphous SiO₂/largely crystalline HfO₂ with an oxide layer of 75% Ta and 25% Pm", "family": "dipole layers between amorphous silica and largely crystalline hafnia", "design": {"dopant": "Pm", "codopant": "Ta", "share": 75}, "added_cations_1e14_per_cm2": {"Pm": 1.81, "Ta": 5.44}, "method": "Learned potentials made this structure. NEP89 quenched the two films, and PET-MAD relaxed them, and then, with every mass set to 25 u, melted the middle of the stack at 5000 K, held it at 3200 K for 4.5 ps, cooled it to 1400 K in 9 ps and then to 100 K, and relaxed it. r²SCAN in our DFT code at 500 eV (PAW, Γ point, dipole correction) then relaxed it for up to 12 steps, towards 0.12 eV/Å. Atoms tagged 0 stayed where the potentials put them, and those tagged 2 moved as one body. The undoped stacks' and crystalline oxides' values were calculated beforehand in our DFT code, with the same PAW files. A threshold shift is the vacuum step of a blank, which is the same stack with a layer of HfO₂, less this stack's. The learned potential is poor for open 4f shells, so it melted La in place of Pm, and only the DFT relaxation tells the two apart. There Pm is trivalent, with its 4f electrons held in the core, so their levels are left out of the gap.", "check_against_measurements": "This method missed its check: for six elements, differences between mean shifts were 0.32 V off, where 0.25 was allowed and predicting no change gives 0.44. That supports a large change's direction, and not its size. The other quantities are unchecked. No measured shift was compared for Pm.", "limits": "There is no silicon channel, gate metal or fixed charge, and the layer was put at the interface by hand. The potentials have no explicit long-range electrostatics. PET-MAD's energies favour large dipoles more than r²SCAN's do, so it probably exaggerates differences between layers. The slab's free faces can set its gap. The melt's height is fixed by an assumed volume for each oxide, which the added thickness mostly repeats.", "note": "This is one small glass. Its step scatters from glass to glass by 0.6 to 1.2 V, depending on the layer, so only the mean of many is a prediction. A state's shares are as our DFT code divides it among the atoms, and another division would give other shares.", "caution": "Some of these results are doubtful; see the notes after them.", "zero_of_the_shifts": "The blank only adds HfO₂ to HfO₂, which should shift nothing, yet its vacuum step lies 0.26 ± 0.05 V from that of the stack with no layer, for an unknown cause. So the zero of these shifts is unsure by about that much, and those from the blank were mostly more negative than the measured ones. This layer's mean shift is negative from the blank and positive from the stack with no layer, so the calculation doesn't show which way it moves a threshold.", "threshold_shift_of_all_cells_V": {"mean": -0.23, "standard_error": 0.068, "cells": 128, "mean_from_the_stack_with_no_layer": 0.035}, "r2SCAN": {"vacuum_step_hafnia_less_silica_eV": -0.416, "slab_gap_eV": 3.73, "highest_filled_state_shares": {"O": 0.96, "Si": 0.0, "Hf": 0.03, "Ta": 0.01, "Pm": 0.0}, "lowest_empty_state_shares": {"O": 0.36, "Si": 0.02, "Hf": 0.02, "Ta": 0.6, "Pm": 0.01}, "threshold_shift_V": -1.192, "largest_force_left_eV_per_angstrom": 0.644, "dopants": {"Pm": {"effective_coordination_number": 6.45, "oxygen_bond_angstrom": 2.394, "share_of_its_oxygens_on_Si": 0.27, "share_of_its_oxygens_on_Hf": 0.6}, "Ta": {"effective_coordination_number": 5.0, "oxygen_bond_angstrom": 1.942, "share_of_its_oxygens_on_Si": 0.37, "share_of_its_oxygens_on_Hf": 0.41}}, "Si_O_Si_bridges": 42, "oxygens_on_one_Si": 13, "O_O_bonds": 0}, "structure_from_the_learned_potentials": {"cell_angstrom": [10.5, 10.5, 30.0], "elements": "O O O Si O Si O Si O O O Si Si O Si O Si O O Si O O O Si Si O O O Si Si O Si O Si O Si O Si O Si O O Si O Si O O O O Si O O O O O O O O O O Si O Si O Si O O O O O Si O Hf Hf O Hf O O O O O O Hf O Hf Hf O Hf O Hf O O O O O Hf Hf Hf O O Hf O Hf O O O O Hf Hf O O O Hf O O O Hf O O Hf O O O Hf O O O O O O Hf O Hf O O O Hf O O Hf O O Hf O O O O O O Ta Ta Ta Ta O Ta O O O O O O O Pm O O O O Pm O Ta", "tags": "11101001101000111110100100000011100101010110010010110101001111001000111022211212212212111122111211121212112121212212112221222121211121221212122111111111111111111111111111", "positions_angstrom": [[2.774, 5.734, 10.232], [0.022, 8.9, 16.502], [4.527, 0.467, 10.076], [3.048, 6.274, 8.713], [5.71, 8.668, 12.649], [3.704, 4.766, 6.247], [3.866, 1.414, 7.758], [3.242, 0.319, 11.005], [7.573, 7.946, 16.576], [5.513, 8.206, 5.633], [6.198, 6.878, 10.565], [8.765, 9.824, 6.566], [5.03, 0.634, 8.575], [2.208, 0.648, 5.809], [0.189, 6.79, 12.98], [3.513, 10.214, 12.457], [5.682, 7.624, 9.172], [10.428, 8.341, 12.543], [8.09, 8.672, 11.596], [8.962, 6.721, 6.757], [4.328, 5.883, 12.477], [8.94, 5.704, 8.036], [10.147, 10.12, 5.721], [2.852, 5.617, 11.856], [7.987, 1.631, 8.552], [7.657, 6.452, 5.786], [0.04, 3.918, 9.194], [5.44, 9.821, 7.683], [5.764, 9.775, 6.076], [8.961, 4.293, 8.833], [1.722, 6.574, 12.48], [6.556, 8.329, 11.298], [0.85, 1.362, 9.242], [3.611, 1.467, 6.158], [2.461, 5.691, 5.644], [5.625, 5.311, 13.31], [8.666, 0.412, 7.755], [9.539, 9.356, 11.686], [1.766, 6.825, 7.891], [0.889, 10.239, 9.355], [6.324, 6.992, 7.83], [9.634, 5.785, 12.203], [1.792, 2.694, 12.221], [6.371, 1.542, 8.625], [6.106, 6.777, 6.225], [0.068, 6.625, 14.564], [8.414, 3.063, 7.903], [5.112, 5.533, 5.822], [2.178, 9.876, 10.253], [1.471, 6.856, 6.282], [6.17, 9.063, 9.862], [10.13, 9.627, 10.184], [4.819, 0.511, 5.481], [2.756, 1.824, 11.313], [8.879, 8.308, 7.162], [8.267, 4.477, 10.298], [3.632, 4.993, 7.868], [3.628, 3.132, 5.835], [2.421, 4.129, 12.361], [8.877, 1.788, 9.948], [0.046, 10.492, 17.203], [5.992, 5.959, 14.695], [1.202, 9.896, 6.228], [1.726, 8.403, 5.748], [8.4, 4.764, 11.906], [1.096, 9.805, 7.832], [4.09, 7.516, 8.911], [7.354, 10.024, 5.749], [6.067, 0.972, 13.224], [0.315, 2.686, 11.468], [10.395, 2.445, 9.911], [10.402, 6.494, 6.015], [4.174, 9.338, 24.085], [9.431, 9.334, 24.097], [5.321, 0.585, 24.519], [2.803, 9.339, 20.184], [4.396, 3.887, 20.597], [0.394, 2.333, 22.701], [9.185, 1.754, 15.074], [5.646, 5.837, 22.7], [5.317, 4.088, 24.514], [2.707, 8.792, 18.23], [4.17, 5.835, 24.084], [8.177, 2.334, 22.514], [6.075, 9.358, 20.21], [1.512, 0.585, 22.983], [6.759, 7.434, 20.913], [0.785, 6.267, 19.661], [1.573, 3.626, 20.794], [8.201, 5.972, 20.364], [0.397, 9.335, 22.702], [8.172, 5.837, 22.513], [1.388, 0.273, 20.887], [0.06, 6.812, 17.9], [7.17, 4.173, 20.808], [1.507, 7.584, 22.978], [3.582, 5.753, 17.493], [7.716, 2.284, 20.209], [8.097, 9.386, 19.539], [2.881, 0.59, 24.458], [9.052, 8.198, 18.056], [0.074, 7.58, 24.512], [4.505, 5.902, 20.505], [5.316, 7.586, 24.516], [5.296, 5.722, 18.746], [9.52, 1.406, 20.283], [8.135, 0.586, 24.476], [2.096, 8.663, 16.417], [4.171, 2.335, 24.087], [6.755, 0.651, 20.946], [2.92, 5.832, 22.496], [3.629, 9.053, 15.032], [1.508, 4.083, 22.98], [2.926, 9.346, 22.497], [2.216, 2.208, 18.746], [5.652, 9.338, 22.705], [0.352, 3.078, 19.221], [4.795, 7.187, 16.676], [2.877, 4.087, 24.453], [9.429, 2.331, 24.097], [0.392, 5.832, 22.697], [9.648, 7.555, 20.224], [8.131, 7.586, 24.47], [6.762, 4.086, 22.996], [0.074, 4.082, 24.515], [4.108, 1.315, 14.94], [2.924, 2.333, 22.496], [0.087, 9.762, 18.756], [2.878, 7.587, 24.448], [8.73, 3.23, 18.496], [9.841, 9.88, 20.591], [9.929, 4.866, 20.143], [9.426, 5.832, 24.096], [6.899, 2.641, 15.938], [8.131, 4.085, 24.47], [8.181, 9.343, 22.514], [3.259, 2.322, 20.436], [0.078, 0.582, 24.517], [1.58, 7.769, 20.865], [6.766, 0.587, 23.0], [4.393, 8.088, 20.468], [5.651, 2.336, 22.706], [6.761, 7.586, 22.997], [10.397, 1.708, 17.511], [1.016, 4.078, 15.276], [6.977, 5.28, 12.409], [7.947, 6.476, 18.501], [4.05, 4.077, 16.679], [9.023, 4.956, 16.211], [9.742, 1.928, 13.391], [4.788, 9.897, 13.819], [8.326, 1.872, 17.155], [5.67, 2.192, 14.53], [9.456, 0.289, 12.509], [5.896, 8.673, 16.619], [2.811, 5.924, 19.39], [7.012, 1.504, 18.413], [8.669, 3.358, 12.762], [1.546, 0.207, 16.478], [5.692, 9.445, 18.252], [4.148, 0.376, 20.286], [6.101, 9.998, 15.286], [2.272, 2.508, 16.361], [2.122, 6.617, 16.336], [8.813, 0.0, 17.067], [5.238, 3.711, 13.58], [1.017, 4.475, 17.895], [6.831, 5.317, 16.748], [1.191, 2.026, 13.593], [0.283, 5.488, 16.167]]}, "structure_after_r2SCAN": {"cell_angstrom": [10.5, 10.5, 30.0], "elements": "O O O Si O Si O Si O O O Si Si O Si O Si O O Si O O O Si Si O O O Si Si O Si O Si O Si O Si O Si O O Si O Si O O O O Si O O O O O O O O O O Si O Si O Si O O O O O Si O Hf Hf O Hf O O O O O O Hf O Hf Hf O Hf O Hf O O O O O Hf Hf Hf O O Hf O Hf O O O O Hf Hf O O O Hf O O O Hf O O Hf O O O Hf O O O O O O Hf O Hf O O O Hf O O Hf O O Hf O O O O O O Ta Ta Ta Ta O Ta O O O O O O O Pm O O O O Pm O Ta", "tags": "11101001101000111110100100000011100101010110010010110101001111001000111022211212212212111122111211121212112121212212112221222121211121221212122111111111111111111111111111", "positions_angstrom": [[2.79, 5.684, 10.212], [0.035, 8.311, 16.227], [4.582, 0.329, 10.07], [3.048, 6.274, 8.713], [5.751, 8.85, 12.471], [3.704, 4.766, 6.247], [3.866, 1.414, 7.758], [3.296, 0.205, 11.021], [7.507, 7.37, 16.345], [5.513, 8.206, 5.633], [6.17, 6.899, 10.575], [8.765, 9.824, 6.566], [5.03, 0.634, 8.575], [2.208, 0.648, 5.809], [0.196, 6.688, 12.856], [3.475, 10.123, 12.486], [5.692, 7.624, 9.166], [10.472, 8.28, 12.566], [8.174, 8.596, 11.561], [8.962, 6.721, 6.757], [4.358, 5.887, 12.437], [8.94, 5.704, 8.036], [10.147, 10.12, 5.721], [2.896, 5.542, 11.83], [7.987, 1.631, 8.552], [7.657, 6.452, 5.786], [0.04, 3.918, 9.194], [5.44, 9.821, 7.683], [5.764, 9.775, 6.076], [8.961, 4.293, 8.833], [1.752, 6.482, 12.448], [6.627, 8.369, 11.231], [0.86, 1.341, 9.235], [3.611, 1.467, 6.158], [2.461, 5.691, 5.644], [5.69, 5.497, 13.306], [8.666, 0.412, 7.755], [9.594, 9.313, 11.692], [1.766, 6.825, 7.891], [0.921, 10.219, 9.362], [6.324, 6.992, 7.83], [9.679, 5.764, 11.97], [1.902, 2.581, 12.133], [6.371, 1.542, 8.625], [6.106, 6.777, 6.225], [0.011, 6.271, 14.392], [8.414, 3.063, 7.903], [5.112, 5.533, 5.822], [2.216, 9.818, 10.218], [1.471, 6.856, 6.282], [6.336, 9.039, 9.743], [10.176, 9.588, 10.188], [4.819, 0.511, 5.481], [2.858, 1.764, 11.174], [8.879, 8.308, 7.162], [8.195, 4.452, 10.257], [3.632, 4.993, 7.868], [3.628, 3.132, 5.835], [2.54, 4.023, 12.339], [8.895, 1.789, 9.94], [0.013, 9.916, 16.855], [6.009, 6.402, 14.587], [1.202, 9.896, 6.228], [1.726, 8.403, 5.748], [8.417, 4.744, 11.851], [1.096, 9.805, 7.832], [4.09, 7.516, 8.911], [7.354, 10.024, 5.749], [5.83, 1.159, 13.453], [0.402, 2.701, 11.427], [10.415, 2.435, 9.891], [10.402, 6.494, 6.015], [4.232, 8.697, 23.773], [9.488, 8.692, 23.785], [5.378, -0.056, 24.207], [2.879, 8.713, 19.915], [4.437, 3.251, 20.337], [0.452, 1.692, 22.388], [9.162, 1.634, 14.937], [5.704, 5.196, 22.388], [5.374, 3.447, 24.202], [2.554, 8.249, 18.001], [4.228, 5.194, 23.772], [8.234, 1.692, 22.202], [6.104, 8.758, 19.752], [1.57, -0.056, 22.67], [6.791, 6.762, 20.569], [0.858, 5.746, 19.338], [1.63, 2.948, 20.501], [8.303, 5.359, 20.09], [0.455, 8.694, 22.39], [8.23, 5.196, 22.201], [1.427, -0.369, 20.562], [0.052, 6.22, 17.6], [7.227, 3.572, 20.5], [1.564, 6.943, 22.666], [3.461, 5.019, 17.205], [7.778, 1.657, 19.942], [8.094, 8.76, 19.168], [2.938, -0.051, 24.146], [9.026, 7.628, 17.7], [0.132, 6.938, 24.2], [4.656, 5.244, 20.128], [5.374, 6.944, 24.204], [5.284, 4.809, 18.331], [9.588, 0.805, 19.998], [8.192, -0.056, 24.164], [2.171, 8.122, 16.144], [4.229, 1.694, 23.775], [6.824, -0.002, 20.626], [2.977, 5.191, 22.183], [3.918, 8.682, 15.103], [1.566, 3.442, 22.668], [2.983, 8.705, 22.185], [2.312, 1.678, 18.388], [5.71, 8.697, 22.393], [0.433, 2.507, 18.935], [4.643, 6.526, 16.678], [2.935, 3.445, 24.141], [9.486, 1.69, 23.785], [0.449, 5.191, 22.385], [9.705, 6.98, 19.934], [8.189, 6.945, 24.158], [6.82, 3.445, 22.684], [0.131, 3.441, 24.202], [3.982, 0.961, 15.063], [2.982, 1.692, 22.184], [0.007, 9.233, 18.421], [2.935, 6.946, 24.136], [8.812, 2.675, 18.284], [9.881, 9.269, 20.273], [10.07, 4.302, 19.813], [9.484, 5.19, 23.784], [6.834, 2.441, 15.962], [8.188, 3.443, 24.158], [8.238, 8.702, 22.202], [3.32, 1.688, 20.116], [0.136, -0.059, 24.205], [1.64, 7.166, 20.574], [6.824, -0.055, 22.687], [4.469, 7.445, 20.066], [5.708, 1.694, 22.394], [6.819, 6.945, 22.685], [10.441, 1.148, 17.262], [0.797, 3.523, 14.943], [7.072, 5.366, 12.453], [7.97, 5.869, 18.242], [4.056, 3.384, 16.102], [8.981, 4.556, 15.991], [9.846, 1.923, 13.314], [4.888, 9.985, 13.832], [8.352, 1.404, 16.906], [5.31, 2.368, 14.869], [9.498, 0.281, 12.452], [5.73, 8.009, 16.09], [2.891, 5.337, 19.112], [7.07, 0.91, 18.149], [8.739, 3.344, 12.678], [1.48, -0.354, 16.076], [5.654, 8.769, 17.778], [4.222, -0.246, 19.941], [6.303, 9.516, 15.028], [2.062, 1.889, 16.058], [2.146, 6.061, 16.021], [8.839, -0.456, 16.606], [5.452, 3.935, 13.826], [1.199, 3.931, 17.529], [6.852, 5.031, 16.538], [1.33, 1.707, 13.399], [0.249, 5.021, 15.872]]}, "notes_on_the_results": {"known_limit": "Where our DFT code holds a lanthanide's 4f shell in the core, it uses pslibrary's PAW files with an added f projector. That projector was set by agreement with VASP, so a repeat in VASP isn't wholly independent. "}, "run_times": ["melt and quench of 2 cells with the learned potential PET-MAD, 64 runs (170 atoms): 2,063 to 6,745 s each on 4 vCPUs (AMD EPYC, Intel Xeon).", "r²SCAN relaxation in our DFT code, 128 runs (170 atoms): 132 to 729 s each on 16 vCPUs (AMD EPYC, Intel Xeon).", "HSE06 single point in our DFT code, 4 runs (170 atoms): 686 to 1,830 s each on 16 vCPUs (AMD EPYC, Intel Xeon)."]}